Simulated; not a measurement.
{"formula": "K2CdP2O7", "space_group": "C2/c", "property": "band gap", "method": {"name": "HSE06, without phonons or spin–orbit coupling, but for the values that name the coupling", "program": "dft"}, "values": {"band_gap_eV": 5.91, "gap_type": "direct", "valence_top_at": "Γ", "conduction_bottom_at": "Γ", "least_direct_gap_eV": 5.91, "band_gap_with_spin_orbit_eV": 5.91}, "structure": {"cell": {"a": 9.766, "b": 5.56, "c": 12.806, "beta": 106.88}, "sites": [["K", "8f", 0.1497, 0.2073, 0.668], ["Cd", "4c", 0.25, 0.25, 0], ["P", "8f", 0.027, 0.2828, 0.3699], ["O", "4e", 0, 0.1554, 0.25], ["O", "8f", 0.1048, 0.4818, 0.8654], ["O", "8f", 0.1123, 0.0957, 0.4467], ["O", "8f", 0.1241, 0.3219, 0.1215]], "relaxed_in": "r²SCAN", "starting_structure": "a measured one from the Crystallography Open Database"}, "ground_state": {"method": "r²SCAN", "program": "dft", "energy_above_hull_meV_per_atom": 0, "band_gap_eV": 4.76, "magnetic_order": "none"}, "notes_on_the_results": {"notes": ["Spin–orbit coupling doesn't change the gap in r²SCAN on this structure, and so is taken not to change HSE06's."], "on_the_method": {"known_error": "In our tests on crystals other than halides to which it gave 4 to 6 eV, HSE06 missed 14 measured band gaps by 0.4 eV on average, nearly always too narrow, and 28 edges of absorption by as much, either way."}}, "run_times": {"this_property": ["HSE06 single point with band energies (24 atoms, 15 k-points, bands at 5 k-points): 23 s on 16 vCPUs (AMD EPYC).", "r²SCAN+SOC single point with band energies (24 atoms, 32 k-points, with a search for the band edges over many further k-points): 25 s on 16 vCPUs (AMD EPYC).", "Together these used 13 vCPU-minutes.", "Of these, the runs added for a study of the band edges with spin–orbit coupling (methods run: r²SCAN+SOC) used 6.7 vCPU-minutes.", "A calculation may also rest on runs that weren't added for it."]}}